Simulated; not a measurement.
{"material": "ScAs on AlN(0001)", "family": "contacts to nitride semiconductors", "design": {"semiconductor": "AlN", "face": "(0001)", "contact": "ScAs"}, "name": "ScAs on AlN(0001)", "semiconductor": "AlN", "semiconductor_face": "(0001)", "contact": "ScAs", "contact_structure": "rock salt", "contact_space_group": "Fm-3m", "spin": "none, so any magnetic order is left out", "terminating_element": null, "segregated_element": null, "method": "Periodic cells of alternating semiconductor and contact, each with two interfaces and its own orientation of the contact, which takes the strain. The learned potential PET-MAD chose each cell's endings and arrangement. Our DFT code then relaxed all but the semiconductor's middle in r²SCAN (PAW, 480 eV). A barrier joins r²SCAN's Fermi level to the bulk's HSE06 band edges through the electrostatic potential in that middle, with spin–orbit coupling in the valence edge. It is the named face's, and the interface energy is the mean of that face's and the opposite one's. The interface energy is against the bulk semiconductor and the strained contact, whose strain energy is the learned potential's, at the chemical potentials given, which are in the middle of any range that is left free, and against the pure element for any added atoms. That with no reservoir has each cell at the potentials that favour it least, of those that the two crystals allow. A relaxation has settled once its forces are under 0.12 eV/Å and the next step promises under 0.03 eV, or once they are under 0.35 eV/Å and two steps have gained under 0.03 eV.", "check_against_measurements": {"summary": "This method failed its comparison with measurements on such contacts. Against published electron barriers of 13 contacts on GaN and AlN, it was 1.16 eV off (root mean square), though studies of n-type and p-type layers differ by more than that among themselves. Within one study, the difference between two contacts was 1.00 eV off, which is worse than the 0.42 eV of predicting none. AlGaN₂, BN, most compounds and interface energies are unchecked. That comparison came before the search was made to favour stoichiometric faces, and a rerun of most of its cases was still worse than predicting none. The calculated gaps of GaN and AlN are 3.15 and 5.61 eV, against a measured 3.43 (Liu et al., MRS Proceedings) and 6.02 (Physical Review B 82, 075208, 2010). So these values are this method's, and aren't known to be a real contact's.", "properties": {}}, "notes": ["on this polar face the barrier is rough, as the potential's slope in the semiconductor's middle is followed in a straight line to the face", "arsenic's chemical potential is against its layers as r²SCAN relaxed them, which lie much further apart than in grey arsenic", "every interface is clean and at 0 K; the search lets the outer 3 to 4 Å of each crystal mix, which for a reactive metal can take up most or all of the contact, as that may be only 11 Å thick", "the search is short and can miss the lowest arrangement, and the barriers have no image lowering or band bending", "the k-mesh is shifted to leave out the zone's centre, so states at a band's very edge aren't sampled; a negative barrier means that the Fermi level lies in the band, and its size is rough", "VASP supplied the band edges' small steps from the k-mesh to the true extrema, and the spin–orbit shift", "in choosing the cells, any more or less N than a stoichiometric face has was priced at whichever end of the semiconductor's range of chemical potentials favours it least", "the search could add or remove outer atoms, so the element that meets the contact needn't be the one that usually ends this face"], "electron_barrier_eV": 1.91, "hole_barrier_eV": 3.69, "hse06_band_gap_eV": 5.61, "interface_energy_J_per_m2": 2.24, "interface_energy_with_no_reservoir_J_per_m2": 2.65, "values_are": "means over the cells", "cells_without_a_result": 0, "barrier_standard_error_eV": 0.19, "barrier_standard_error_is": "from the 0.27 eV by which such a contact's cells usually scatter", "chemical_potentials_against_the_elements_eV": {"Al": -1.63, "N": -1.63, "Sc": -1.61, "As": -1.61}, "cells": [{"contact_face": "(100)", "contact_strains_percent": [2.1, -1.7], "area_angstrom2": 75.2, "formula": "Al81As27N81Sc30", "electron_barrier_eV": 1.94, "hole_barrier_eV": 3.67, "interface_energy_J_per_m2": 2.31, "rough_electron_barrier_at_the_opposite_face_eV": 2.49, "k_mesh": [6, 2, 1], "largest_force_eV_per_angstrom": 0.099, "relaxation_settled": true, "thickest_mixed_layer_angstrom": 0.0, "contact_atoms": 57, "contact_atoms_over_3.6_angstrom_from_the_semiconductors": 40, "structure_from_the_learned_potential": {"lattice_angstrom": [[0.0, 5.38, 0.0], [-13.977, -2.69, 0.0], [6.523, 0.3, 38.785]], "species": ["Sc", "As", "Sc", "Sc", "Sc", "Sc", "As", "As", "As", "As", "As", "Sc", "Sc", "As", "Sc", "Sc", "Sc", "N", "N", "N", "N", "N", "N", "N", "N", "N", "Al", "Al", "Al", "Al", "Al", "Al", "Al", "Al", "Al", "N", "N", "N", "N", "N", "N", "N", "N", "N", "Al", "Al", "Al", "Al", "Al", "Al", "Al", "Al", "Al", "N", "N", "N", "N", "N", "N", "N", "N", "N", "Al", "Al", "Al", "Al", "Al", "Al", "Al", "Al", "Al", "N", "N", "N", "N", "N", "N", "N", "N", "N", "Al", "Al", "Al", "Al", "Al", "Al", "Al", "Al", "Al", "N", "N", "N", "N", "N", "N", "N", "N", "N", "Al", "Al", "Al", "Al", "Al", "Al", "Al", "Al", "Al", "N", "N", "N", "N", "N", "N", "N", "N", "N", "Al", "Al", "Al", "Al", "Al", "Al", "Al", "Al", "Al", "N", "N", "N", "N", "N", "N", "N", "N", "N", "Al", "Al", "Al", "Al", "Al", "Al", "Al", "Al", "Al", "N", "N", "N", "N", "N", "N", "N", "N", "N", "Al", "Al", "Al", "Al", "Al", "Al", "Al", "Al", "Al", "N", "N", "N", "N", "N", "N", "N", "N", "N", "Al", "Al", "Al", "Al", "Al", "Al", "Al", "Al", "Al", "As", "As", "As", "As", "As", "Sc", "Sc", "Sc", "Sc", "Sc", "Sc", "Sc", "Sc", "Sc", "Sc", "As", "As", "As", "As", "As", "Sc", "As", "Sc", "As", "Sc", "As", "Sc", "As", "Sc", "As", "Sc", "As", "Sc", "As", "Sc", "As", "Sc", "As", "Sc", "As"], "cartesian_positions_angstrom": [[-13.941, 0.454, -15.22], [-13.949, -2.249, -15.092], [-8.324, 0.539, -15.043], [-11.146, 3.121, -15.093], [-5.53, 3.239, -14.992], [-2.774, 0.508, -15.013], [-11.083, 0.429, -14.94], [-2.823, 3.191, -14.853], [-8.309, 3.232, -14.675], [-5.571, 0.551, -14.545], [-0.171, 2.991, -12.676], [-13.938, -2.419, -12.392], [-11.666, 0.243, -12.225], [-11.22, 2.896, -12.157], [-8.742, -1.637, -11.995], [-2.613, 3.362, -12.007], [-4.764, 0.773, -11.81], [-4.622, 2.528, -10.462], [-3.192, -0.091, -10.443], [-9.274, -0.087, -10.425], [-7.803, 2.743, -10.378], [-6.139, -0.005, -10.378], [-0.032, 0.084, -10.26], [-10.853, 2.713, -10.174], [-12.326, 0.063, -10.179], [-1.676, 2.743, -10.17], [-9.288, 1.721, -9.727], [-6.274, 1.803, -9.727], [-0.006, 1.897, -9.704], [-4.673, 4.329, -9.695], [-7.69, -0.861, -9.643], [-1.557, 4.537, -9.628], [-3.101, 1.7, -9.614], [-12.47, 1.844, -9.613], [-10.828, -0.864, -9.576], [-9.305, 1.771, -7.833], [-6.222, 1.788, -7.846], [-4.66, 4.433, -7.826], [-0.003, 1.827, -7.791], [-7.746, -0.893, -7.793], [-1.569, 4.511, -7.764], [-3.136, 1.749, -7.762], [-12.431, 1.826, -7.746], [-10.839, -0.889, -7.727], [-1.56, 2.694, -7.182], [-7.769, 2.681, -7.184], [-6.195, -0.006, -7.182], [-12.428, 0.017, -7.164], [-0.007, 0.04, -7.157], [-10.859, 2.685, -7.156], [-4.675, 2.66, -7.159], [-9.299, 0.005, -7.141], [-3.123, -0.028, -7.139], [-12.423, 0.003, -5.278], [-9.303, 0.004, -5.272], [-10.859, 2.686, -5.278], [-6.205, -0.001, -5.302], [-7.761, 2.686, -5.302], [-3.119, -0.01, -5.271], [-4.669, 2.683, -5.287], [-0.006, 0.008, -5.275], [-1.563, 2.69, -5.291], [-0.003, 1.8, -4.672], [-10.871, -0.895, -4.673], [-12.425, 1.797, -4.673], [-7.759, -0.9, -4.672], [-9.315, 1.795, -4.664], [-4.663, 4.476, -4.664], [-6.216, 1.788, -4.67], [-1.553, 4.481, -4.671], [-3.107, 1.79, -4.671], [0.0, 1.793, -2.781], [-10.871, -0.897, -2.781], [-12.424, 1.793, -2.781], [-7.765, -0.897, -2.781], [-9.318, 1.793, -2.781], [-4.659, 4.483, -2.781], [-6.212, 1.793, -2.781], [-1.553, 4.483, -2.781], [-3.106, 1.793, -2.781], [-12.424, 0.0, -2.193], [-9.318, 0.0, -2.193], [-10.871, 2.69, -2.193], [-6.212, 0.0, -2.193], [-7.765, 2.69, -2.193], [-3.106, 0.0, -2.193], [-4.659, 2.69, -2.193], [0.0, 0.0, -2.193], [-1.553, 2.69, -2.193], [-12.424, 0.0, -0.294], [-9.318, 0.0, -0.294], [-10.871, 2.69, -0.294], [-6.212, 0.0, -0.294], [-7.765, 2.69, -0.294], [-3.106, 0.0, -0.294], [-4.659, 2.69, -0.294], [0.0, 0.0, -0.294], [-1.553, 2.69, -0.294], [0.0, 1.793, 0.294], [-10.871, -0.897, 0.294], [-12.424, 1.793, 0.294], [-7.765, -0.897, 0.294], [-9.318, 1.793, 0.294], [-4.659, 4.483, 0.294], [-6.212, 1.793, 0.294], [-1.553, 4.483, 0.294], [-3.106, 1.793, 0.294], [0.0, 1.793, 2.193], [-10.871, -0.897, 2.193], [-12.424, 1.793, 2.193], [-7.765, -0.897, 2.193], [-9.318, 1.793, 2.193], [-4.659, 4.483, 2.193], [-6.212, 1.793, 2.193], [-1.553, 4.483, 2.193], [-3.106, 1.793, 2.193], [-12.424, 0.0, 2.781], [-9.318, 0.0, 2.781], [-10.871, 2.69, 2.781], [-6.212, 0.0, 2.781], [-7.765, 2.69, 2.781], [-3.106, 0.0, 2.781], [-4.659, 2.69, 2.781], [0.0, 0.0, 2.781], [-1.553, 2.69, 2.781], [-12.423, 0.005, 4.7], [-9.321, -0.001, 4.7], [-10.872, 2.694, 4.699], [-6.21, 0.001, 4.699], [-7.764, 2.686, 4.695], [-3.107, 0.001, 4.7], [-4.658, 2.692, 4.695], [0.003, -0.0, 4.701], [-1.552, 2.685, 4.695], [0.004, 1.795, 5.254], [-10.876, -0.894, 5.259], [-12.42, 1.796, 5.26], [-7.765, -0.9, 5.245], [-9.321, 1.795, 5.251], [-4.658, 4.482, 5.256], [-6.208, 1.796, 5.252], [-1.552, 4.478, 5.246], [-3.108, 1.796, 5.253], [-1.552, 4.471, 7.165], [-7.762, -0.907, 7.164], [-9.325, 1.796, 7.179], [-13.968, -0.894, 7.183], [-3.113, 1.798, 7.184], [-6.2, 1.799, 7.183], [-4.658, -0.895, 7.195], [-10.879, -0.888, 7.199], [-12.414, 1.801, 7.202], [-0.01, -0.002, 7.704], [-3.091, 0.002, 7.702], [-9.307, -0.003, 7.701], [-6.223, 0.004, 7.7], [-1.552, 2.678, 7.715], [-7.765, 2.679, 7.708], [-10.862, 2.704, 7.736], [-12.43, 0.013, 7.738], [-4.656, 2.696, 7.737], [-0.034, 5.363, 9.627], [-9.283, -0.019, 9.623], [-3.078, 0.0, 9.632], [-6.233, 0.007, 9.636], [-1.549, 2.646, 9.65], [-7.77, 2.649, 9.638], [-10.857, 2.734, 9.723], [-12.433, 0.046, 9.728], [-4.656, 2.726, 9.742], [-4.656, -0.814, 10.16], [-1.564, 4.43, 10.219], [-7.752, -0.948, 10.209], [-12.442, 1.874, 10.223], [-9.315, 1.75, 10.24], [-0.001, 1.752, 10.247], [-10.85, -0.82, 10.232], [-6.214, 1.786, 10.26], [-3.106, 1.773, 10.274], [-4.62, 0.693, 12.501], [-13.002, -1.967, 12.586], [-10.237, 0.731, 12.585], [-7.406, 3.541, 12.656], [-1.84, 3.564, 12.684], [-4.619, 3.415, 13.058], [-13.031, 0.74, 13.108], [-10.203, -1.946, 13.097], [-1.807, 0.832, 13.126], [-7.44, 0.814, 13.095], [-4.616, 0.77, 15.575], [-13.008, -1.909, 15.616], [-10.225, 0.781, 15.599], [-1.826, 3.52, 15.614], [-7.415, 3.511, 15.569], [-4.617, 3.466, 15.627], [-13.009, 0.784, 15.672], [-10.223, -1.906, 15.656], [-1.824, 0.824, 15.683], [-7.418, 0.816, 15.635], [-4.61, 3.478, 18.343], [-1.816, 3.496, 18.37], [-1.818, 0.806, 18.391], [-13.01, -1.888, 18.37], [-10.221, -1.895, 18.375], [-7.418, 3.482, 18.28], [-7.419, 0.792, 18.312], [-4.606, 0.788, 18.309], [-13.006, 0.802, 18.394], [-10.225, 0.795, 18.338], [-4.606, 0.772, 21.061], [-1.791, 0.818, 21.132], [-1.81, 3.511, 21.124], [-13.023, 0.817, 21.149], [-10.24, 0.798, 21.117], [-7.424, 0.774, 20.958], [-7.424, 3.464, 21.0], [-4.59, 3.464, 21.056], [-12.987, -1.872, 21.113], [-10.241, -1.892, 21.101]]}, "structure_relaxed_in_r2scan": {"lattice_angstrom": [[0.0, 5.38, 0.0], [-13.977, -2.69, 0.0], [6.84, -0.086, 38.838]], "species": ["Sc", "As", "Sc", "Sc", "Sc", "Sc", "As", "As", "As", "As", "As", "Sc", "Sc", "As", "Sc", "Sc", "Sc", "N", "N", "N", "N", "N", "N", "N", "N", "N", "Al", "Al", "Al", "Al", "Al", "Al", "Al", "Al", "Al", "N", "N", "N", "N", "N", "N", "N", "N", "N", "Al", "Al", "Al", "Al", "Al", "Al", "Al", "Al", "Al", "N", "N", "N", "N", "N", "N", "N", "N", "N", "Al", "Al", "Al", "Al", "Al", "Al", "Al", "Al", "Al", "N", "N", "N", "N", "N", "N", "N", "N", "N", "Al", "Al", "Al", "Al", "Al", "Al", "Al", "Al", "Al", "N", "N", "N", "N", "N", "N", "N", "N", "N", "Al", "Al", "Al", "Al", "Al", "Al", "Al", "Al", "Al", "N", "N", "N", "N", "N", "N", "N", "N", "N", "Al", "Al", "Al", "Al", "Al", "Al", "Al", "Al", "Al", "N", "N", "N", "N", "N", "N", "N", "N", "N", "Al", "Al", "Al", "Al", "Al", "Al", "Al", "Al", "Al", "N", "N", "N", "N", "N", "N", "N", "N", "N", "Al", "Al", "Al", "Al", "Al", "Al", "Al", "Al", "Al", "N", "N", "N", "N", "N", "N", "N", "N", "N", "Al", "Al", "Al", "Al", "Al", "Al", "Al", "Al", "Al", "As", "As", "As", "As", "As", "Sc", "Sc", "Sc", "Sc", "Sc", "Sc", "Sc", "Sc", "Sc", "Sc", "As", "As", "As", "As", "As", "Sc", "As", "Sc", "As", "Sc", "As", "Sc", "As", "Sc", "As", "Sc", "As", "Sc", "As", "Sc", "As", "Sc", "As", "Sc", "As"], "cartesian_positions_angstrom": [[-14.276, 0.703, -15.284], [-14.312, -2.001, -15.176], [-8.664, 0.725, -15.086], [-11.47, 3.402, -15.235], [-5.902, 3.424, -15.008], [-3.092, 0.726, -14.988], [-11.405, 0.695, -15.087], [-3.174, 3.416, -14.797], [-8.646, 3.419, -14.629], [-5.883, 0.736, -14.454], [-0.323, 3.242, -12.718], [-14.25, -2.187, -12.422], [-11.823, 0.516, -12.243], [-11.704, 3.275, -12.682], [-9.323, -1.871, -11.703], [-2.727, 3.452, -11.972], [-4.787, 0.829, -11.83], [-4.63, 2.554, -10.458], [-3.193, -0.1, -10.39], [-9.311, -0.108, -10.364], [-7.831, 2.684, -10.289], [-6.129, -0.007, -10.322], [-0.043, 0.135, -10.222], [-10.741, 2.703, -10.067], [-12.369, 0.12, -10.167], [-1.675, 2.747, -10.134], [-9.295, 1.669, -9.603], [-6.291, 1.792, -9.716], [-0.008, 1.93, -9.681], [-4.676, 4.349, -9.675], [-7.695, -0.895, -9.698], [-1.537, 4.547, -9.632], [-3.099, 1.697, -9.628], [-12.42, 1.924, -9.654], [-10.889, -0.874, -9.579], [-9.283, 1.746, -7.713], [-6.203, 1.785, -7.809], [-4.661, 4.429, -7.785], [0.0, 1.842, -7.751], [-7.748, -0.907, -7.784], [-1.566, 4.518, -7.74], [-3.136, 1.748, -7.749], [-12.432, 1.847, -7.735], [-10.856, -0.87, -7.697], [-1.563, 2.702, -7.199], [-7.753, 2.677, -7.182], [-6.206, -0.012, -7.198], [-12.426, 0.046, -7.171], [-0.001, 0.048, -7.171], [-10.854, 2.692, -7.185], [-4.667, 2.656, -7.159], [-9.294, -0.02, -7.128], [-3.122, -0.028, -7.148], [-12.426, 0.012, -5.261], [-9.301, -0.011, -5.241], [-10.858, 2.69, -5.271], [-6.204, -0.003, -5.292], [-7.75, 2.691, -5.277], [-3.118, -0.008, -5.261], [-4.664, 2.681, -5.269], [-0.008, 0.014, -5.262], [-1.566, 2.693, -5.285], [-0.003, 1.806, -4.688], [-10.874, -0.896, -4.686], [-12.422, 1.805, -4.688], [-7.754, -0.902, -4.677], [-9.313, 1.793, -4.686], [-4.663, 4.476, -4.677], [-6.213, 1.785, -4.679], [-1.551, 4.482, -4.685], [-3.103, 1.79, -4.682], [0.0, 1.793, -2.781], [-10.871, -0.897, -2.781], [-12.424, 1.793, -2.781], [-7.765, -0.897, -2.781], [-9.318, 1.793, -2.781], [-4.659, 4.483, -2.781], [-6.212, 1.793, -2.781], [-1.553, 4.483, -2.781], [-3.106, 1.793, -2.781], [-12.424, 0.0, -2.193], [-9.318, 0.0, -2.193], [-10.871, 2.69, -2.193], [-6.212, 0.0, -2.193], [-7.765, 2.69, -2.193], [-3.106, 0.0, -2.193], [-4.659, 2.69, -2.193], [0.0, 0.0, -2.193], [-1.553, 2.69, -2.193], [-12.424, 0.0, -0.294], [-9.318, 0.0, -0.294], [-10.871, 2.69, -0.294], [-6.212, 0.0, -0.294], [-7.765, 2.69, -0.294], [-3.106, 0.0, -0.294], [-4.659, 2.69, -0.294], [0.0, 0.0, -0.294], [-1.553, 2.69, -0.294], [0.0, 1.793, 0.294], [-10.871, -0.897, 0.294], [-12.424, 1.793, 0.294], [-7.765, -0.897, 0.294], [-9.318, 1.793, 0.294], [-4.659, 4.483, 0.294], [-6.212, 1.793, 0.294], [-1.553, 4.483, 0.294], [-3.106, 1.793, 0.294], [0.0, 1.793, 2.193], [-10.871, -0.897, 2.193], [-12.424, 1.793, 2.193], [-7.765, -0.897, 2.193], [-9.318, 1.793, 2.193], [-4.659, 4.483, 2.193], [-6.212, 1.793, 2.193], [-1.553, 4.483, 2.193], [-3.106, 1.793, 2.193], [-12.424, 0.0, 2.781], [-9.318, 0.0, 2.781], [-10.871, 2.69, 2.781], [-6.212, 0.0, 2.781], [-7.765, 2.69, 2.781], [-3.106, 0.0, 2.781], [-4.659, 2.69, 2.781], [0.0, 0.0, 2.781], [-1.553, 2.69, 2.781], [-12.422, 0.007, 4.685], [-9.327, 0.002, 4.684], [-10.873, 2.696, 4.685], [-6.208, 0.003, 4.684], [-7.764, 2.688, 4.681], [-3.109, 0.004, 4.684], [-4.658, 2.693, 4.673], [0.008, 0.002, 4.686], [-1.553, 2.687, 4.682], [0.005, 1.798, 5.268], [-10.879, -0.895, 5.283], [-12.415, 1.795, 5.284], [-7.767, -0.894, 5.252], [-9.322, 1.798, 5.266], [-4.658, 4.476, 5.271], [-6.203, 1.8, 5.268], [-1.551, 4.485, 5.253], [-3.114, 1.8, 5.269], [-1.549, 4.487, 7.142], [-7.768, -0.89, 7.139], [-9.323, 1.802, 7.166], [-13.971, -0.888, 7.171], [-3.121, 1.804, 7.174], [-6.196, 1.806, 7.172], [-4.658, -0.91, 7.18], [-10.888, -0.892, 7.202], [-12.407, 1.796, 7.203], [-0.005, 0.003, 7.736], [-3.098, 0.005, 7.723], [-9.312, 0.004, 7.735], [-6.218, 0.006, 7.72], [-1.556, 2.696, 7.738], [-7.762, 2.698, 7.733], [-10.853, 2.699, 7.797], [-12.44, 0.009, 7.803], [-4.659, 2.689, 7.821], [-0.011, 5.368, 9.621], [-9.307, -0.008, 9.619], [-3.096, 0.002, 9.607], [-6.216, 0.005, 9.602], [-1.552, 2.699, 9.615], [-7.766, 2.705, 9.607], [-10.832, 2.715, 9.753], [-12.461, 0.026, 9.768], [-4.658, 2.706, 9.827], [-4.659, -0.804, 10.186], [-1.567, 4.479, 10.251], [-7.748, -0.895, 10.244], [-12.435, 1.87, 10.278], [-9.243, 1.749, 10.305], [-0.072, 1.744, 10.309], [-10.852, -0.826, 10.288], [-6.288, 1.76, 10.342], [-3.036, 1.757, 10.342], [-4.64, 0.466, 12.593], [-12.99, -2.157, 12.655], [-10.281, 0.542, 12.664], [-7.467, 3.386, 12.696], [-1.817, 3.379, 12.709], [-4.646, 3.176, 13.0], [-13.019, 0.551, 13.136], [-10.247, -2.129, 13.128], [-1.814, 0.669, 13.062], [-7.473, 0.674, 13.031], [-4.638, 0.598, 15.573], [-13.028, -2.082, 15.669], [-10.242, 0.606, 15.659], [-1.842, 3.323, 15.626], [-7.436, 3.321, 15.577], [-4.634, 3.286, 15.567], [-13.029, 0.612, 15.694], [-10.239, -2.081, 15.682], [-1.84, 0.639, 15.645], [-7.441, 0.639, 15.598], [-4.641, 3.302, 18.278], [-1.835, 3.321, 18.362], [-1.841, 0.629, 18.354], [-13.03, -2.069, 18.394], [-10.238, -2.071, 18.4], [-7.444, 3.318, 18.277], [-7.438, 0.626, 18.283], [-4.631, 0.612, 18.277], [-13.027, 0.62, 18.402], [-10.246, 0.62, 18.38], [-4.626, 0.616, 21.01], [-1.806, 0.632, 21.127], [-1.839, 3.32, 21.062], [-13.044, 0.635, 21.189], [-10.262, 0.628, 21.119], [-7.448, 0.617, 20.946], [-7.441, 3.305, 20.985], [-4.613, 3.303, 20.959], [-13.008, -2.055, 21.084], [-10.265, -2.061, 21.15]]}}, {"contact_face": "(100)", "contact_strains_percent": [-1.7, -5.5], "area_angstrom2": 41.8, "formula": "Al45As14N45Sc15", "electron_barrier_eV": 1.89, "hole_barrier_eV": 3.72, "interface_energy_J_per_m2": 2.17, "rough_electron_barrier_at_the_opposite_face_eV": 3.17, "k_mesh": [6, 4, 1], "largest_force_eV_per_angstrom": 0.151, "relaxation_settled": true, "thickest_mixed_layer_angstrom": 0.0, "contact_atoms": 29, "contact_atoms_over_3.6_angstrom_from_the_semiconductors": 18, "structure_from_the_learned_potential": {"lattice_angstrom": [[0.0, 5.38, 0.0], [-7.765, -2.69, 0.0], [3.114, -1.377, 37.222]], "species": ["Sc", "As", "Sc", "Sc", "As", "As", "As", "As", "Sc", "Sc", "Sc", "N", "N", "N", "N", "N", "Al", "Al", "Al", "Al", "Al", "N", "N", "N", "N", "N", "Al", "Al", "Al", "Al", "Al", "N", "N", "N", "N", "N", "Al", "Al", "Al", "Al", "Al", "N", "N", "N", "N", "N", "Al", "Al", "Al", "Al", "Al", "N", "N", "N", "N", "N", "Al", "Al", "Al", "Al", "Al", "N", "N", "N", "N", "N", "Al", "Al", "Al", "Al", "Al", "N", "N", "N", "N", "N", "Al", "Al", "Al", "Al", "Al", "N", "N", "N", "N", "N", "Al", "Al", "Al", "Al", "Al", "N", "N", "N", "N", "N", "Al", "Al", "Al", "Al", "Al", "As", "As", "As", "Sc", "Sc", "Sc", "Sc", "Sc", "Sc", "As", "As", "As", "Sc", "As", "Sc", "As", "Sc", "As"], "cartesian_positions_angstrom": [[-6.222, 0.396, -16.051], [-6.22, 3.086, -15.924], [-1.038, 0.39, -15.778], [-3.64, 3.079, -15.774], [-1.013, 3.075, -15.701], [-3.664, 0.385, -15.697], [-0.815, 0.349, -13.069], [-3.847, 3.04, -13.064], [-3.375, 0.28, -12.485], [-1.288, 2.969, -12.486], [-6.214, -1.95, -11.591], [-3.13, 0.05, -10.356], [-1.531, 2.74, -10.355], [-6.214, -0.139, -10.348], [-7.647, 2.687, -10.161], [-4.78, 2.687, -10.162], [-1.529, 4.547, -9.748], [-3.133, 1.858, -9.748], [-0.05, 1.796, -9.614], [-4.611, -0.894, -9.614], [-6.214, 1.638, -9.565], [-1.565, 4.495, -7.818], [-3.094, 1.805, -7.818], [-4.65, -0.884, -7.742], [-0.009, 1.806, -7.742], [-6.212, 1.738, -7.702], [-4.65, 2.679, -7.187], [-0.009, 5.369, -7.187], [-3.092, 0.022, -7.181], [-1.568, 2.713, -7.181], [-6.212, -0.03, -7.112], [-6.212, -0.014, -5.241], [-3.101, 0.006, -5.283], [-4.654, 2.687, -5.284], [-0.005, -0.003, -5.284], [-1.558, 2.696, -5.283], [-0.009, 1.788, -4.677], [-4.65, -0.902, -4.677], [-6.212, 1.794, -4.684], [-1.553, 4.485, -4.679], [-3.106, 1.796, -4.679], [0.0, 1.793, -2.781], [-4.659, -0.897, -2.781], [-6.212, 1.793, -2.781], [-1.553, 4.483, -2.781], [-3.106, 1.793, -2.781], [-6.212, 0.0, -2.193], [-3.106, 0.0, -2.193], [-4.659, 2.69, -2.193], [0.0, 0.0, -2.193], [-1.553, 2.69, -2.193], [-6.212, 0.0, -0.294], [-3.106, 0.0, -0.294], [-4.659, 2.69, -0.294], [0.0, 0.0, -0.294], [-1.553, 2.69, -0.294], [0.0, 1.793, 0.294], [-4.659, -0.897, 0.294], [-6.212, 1.793, 0.294], [-1.553, 4.483, 0.294], [-3.106, 1.793, 0.294], [0.0, 1.793, 2.193], [-4.659, -0.897, 2.193], [-6.212, 1.793, 2.193], [-1.553, 4.483, 2.193], [-3.106, 1.793, 2.193], [-6.212, 0.0, 2.781], [-3.106, 0.0, 2.781], [-4.659, 2.69, 2.781], [0.0, 0.0, 2.781], [-1.553, 2.69, 2.781], [-6.22, 0.001, 4.686], [-3.106, 0.009, 4.728], [-4.66, 2.683, 4.725], [0.008, 0.002, 4.686], [-1.552, 2.683, 4.725], [0.016, 1.781, 5.252], [-4.679, -0.89, 5.229], [-6.228, 1.781, 5.252], [-1.533, 4.49, 5.228], [-3.106, 1.804, 5.264], [-3.105, 1.818, 7.306], [-1.52, 4.496, 7.142], [-4.69, -0.884, 7.143], [-7.728, -0.917, 7.186], [-6.247, 1.773, 7.185], [-3.105, -0.064, 7.614], [-4.746, 2.726, 7.668], [-1.464, 2.727, 7.667], [-7.764, 2.69, 7.781], [-6.211, -0.0, 7.782], [-3.104, -0.021, 9.52], [-4.695, 2.705, 9.611], [-1.516, 2.706, 9.609], [-0.012, 5.359, 9.756], [-6.198, -0.021, 9.759], [-3.106, 1.8, 9.54], [-4.583, -0.906, 10.227], [-1.627, 4.473, 10.228], [-0.031, 1.787, 10.336], [-6.182, 1.787, 10.337], [-3.114, 4.332, 12.479], [-0.498, 1.74, 12.811], [-5.725, 1.741, 12.814], [-3.112, 1.665, 13.185], [-0.536, 4.423, 13.262], [-5.686, -0.956, 13.266], [-0.517, 1.709, 15.858], [-5.706, 1.709, 15.857], [-3.111, 4.387, 15.844], [-3.111, 1.699, 15.769], [-0.53, 4.398, 15.849], [-5.692, -0.982, 15.852], [-0.506, 4.392, 18.688], [-5.703, 1.703, 18.579], [-5.712, -0.987, 18.688], [-3.108, 4.394, 18.504], [-3.109, 1.705, 18.594], [-0.515, 1.703, 18.58]]}, "structure_relaxed_in_r2scan": {"lattice_angstrom": [[0.0, 5.38, 0.0], [-7.765, -2.69, 0.0], [3.079, -1.376, 37.199]], "species": ["Sc", "As", "Sc", "Sc", "As", "As", "As", "As", "Sc", "Sc", "Sc", "N", "N", "N", "N", "N", "Al", "Al", "Al", "Al", "Al", "N", "N", "N", "N", "N", "Al", "Al", "Al", "Al", "Al", "N", "N", "N", "N", "N", "Al", "Al", "Al", "Al", "Al", "N", "N", "N", "N", "N", "Al", "Al", "Al", "Al", "Al", "N", "N", "N", "N", "N", "Al", "Al", "Al", "Al", "Al", "N", "N", "N", "N", "N", "Al", "Al", "Al", "Al", "Al", "N", "N", "N", "N", "N", "Al", "Al", "Al", "Al", "Al", "N", "N", "N", "N", "N", "Al", "Al", "Al", "Al", "Al", "N", "N", "N", "N", "N", "Al", "Al", "Al", "Al", "Al", "As", "As", "As", "Sc", "Sc", "Sc", "Sc", "Sc", "Sc", "As", "As", "As", "Sc", "As", "Sc", "As", "Sc", "As"], "cartesian_positions_angstrom": [[-6.212, 0.348, -16.051], [-6.212, 3.039, -15.895], [-1.024, 0.349, -15.748], [-3.636, 3.037, -15.749], [-1.005, 3.035, -15.669], [-3.655, 0.344, -15.668], [-0.784, 0.301, -13.041], [-3.875, 2.992, -13.041], [-3.343, 0.243, -12.492], [-1.315, 2.933, -12.491], [-6.212, -1.957, -11.567], [-3.126, 0.051, -10.351], [-1.533, 2.741, -10.351], [-6.212, -0.127, -10.337], [-7.644, 2.69, -10.114], [-4.779, 2.69, -10.114], [-1.528, 4.547, -9.756], [-3.131, 1.858, -9.757], [-0.052, 1.805, -9.612], [-4.607, -0.884, -9.613], [-6.212, 1.64, -9.545], [-1.567, 4.495, -7.808], [-3.092, 1.805, -7.808], [-4.65, -0.878, -7.728], [-0.009, 1.812, -7.728], [-6.212, 1.738, -7.675], [-4.648, 2.681, -7.199], [-0.011, 5.371, -7.199], [-3.09, 0.025, -7.183], [-1.569, 2.715, -7.183], [-6.212, -0.029, -7.11], [-6.212, -0.015, -5.231], [-3.101, 0.009, -5.274], [-4.653, 2.689, -5.279], [-0.006, -0.001, -5.279], [-1.558, 2.698, -5.274], [-0.01, 1.788, -4.683], [-4.649, -0.902, -4.683], [-6.212, 1.795, -4.694], [-1.553, 4.488, -4.686], [-3.106, 1.798, -4.686], [0.0, 1.793, -2.781], [-4.659, -0.897, -2.781], [-6.212, 1.793, -2.781], [-1.553, 4.483, -2.781], [-3.106, 1.793, -2.781], [-6.212, 0.0, -2.193], [-3.106, 0.0, -2.193], [-4.659, 2.69, -2.193], [0.0, 0.0, -2.193], [-1.553, 2.69, -2.193], [-6.212, 0.0, -0.294], [-3.106, 0.0, -0.294], [-4.659, 2.69, -0.294], [0.0, 0.0, -0.294], [-1.553, 2.69, -0.294], [0.0, 1.793, 0.294], [-4.659, -0.897, 0.294], [-6.212, 1.793, 0.294], [-1.553, 4.483, 0.294], [-3.106, 1.793, 0.294], [0.0, 1.793, 2.193], [-4.659, -0.897, 2.193], [-6.212, 1.793, 2.193], [-1.553, 4.483, 2.193], [-3.106, 1.793, 2.193], [-6.212, 0.0, 2.781], [-3.106, 0.0, 2.781], [-4.659, 2.69, 2.781], [0.0, 0.0, 2.781], [-1.553, 2.69, 2.781], [-6.216, -0.001, 4.687], [-3.106, -0.004, 4.686], [-4.666, 2.688, 4.684], [0.004, -0.001, 4.687], [-1.547, 2.688, 4.684], [0.002, 1.787, 5.28], [-4.667, -0.898, 5.265], [-6.215, 1.787, 5.279], [-1.546, 4.481, 5.264], [-3.106, 1.797, 5.252], [-3.107, 1.809, 7.135], [-1.542, 4.482, 7.167], [-4.671, -0.898, 7.168], [-7.759, -0.91, 7.196], [-6.219, 1.778, 7.195], [-3.106, 0.017, 7.697], [-4.657, 2.683, 7.747], [-1.558, 2.685, 7.747], [-7.764, 2.679, 7.793], [-6.214, -0.011, 7.795], [-3.105, 0.027, 9.567], [-4.667, 2.695, 9.638], [-1.551, 2.697, 9.64], [-0.005, 5.354, 9.741], [-6.208, -0.028, 9.748], [-3.109, 1.797, 10.316], [-4.586, -0.904, 10.199], [-1.623, 4.478, 10.202], [-0.044, 1.787, 10.307], [-6.174, 1.786, 10.31], [-3.134, 4.254, 12.552], [-0.518, 1.684, 12.807], [-5.75, 1.694, 12.815], [-3.132, 1.597, 13.18], [-0.557, 4.367, 13.252], [-5.713, -1.005, 13.252], [-0.543, 1.657, 15.882], [-5.724, 1.663, 15.883], [-3.132, 4.343, 15.796], [-3.133, 1.651, 15.801], [-0.548, 4.348, 15.856], [-5.717, -1.024, 15.856], [-0.536, 4.344, 18.704], [-5.731, 1.658, 18.59], [-5.731, -1.031, 18.705], [-3.134, 4.346, 18.5], [-3.134, 1.657, 18.614], [-0.537, 1.655, 18.59]]}}], "notes_on_the_results": {"notes": ["the search could add or remove atoms at the chemical potentials given, as if from a reservoir, and the interface energy includes what that gained; had the two crystals been their only source, with pure elements left over, the same cells would give 2.65 J/m², or less if those elements reacted in turn"]}, "run_times": ["structure search with the learned potential PET-MAD, 3 runs (119 to 219 atoms): 631 to 1,345 s each on 16 vCPUs (AMD EPYC).", "r²SCAN relaxation in our DFT code, 2 runs (119 to 219 atoms): 358 to 1,759 s each on 16 vCPUs (AMD EPYC, Intel Xeon).", "r²SCAN single point in our DFT code (219 atoms): 1,336 s on 16 vCPUs (Intel Xeon).", "r²SCAN single point in our DFT code (119 atoms): 107 s on 16 vCPUs (AMD EPYC)."]}